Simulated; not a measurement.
{"material": "amorphous Hf₀.₆Sm₀.₄O₁.₈ on GaN", "family": "amorphous insulators on GaN and silicon carbide", "design": {"channel": "GaN", "host": "Hf", "guest": "Sm", "share": 0.4, "nitrogen": 0}, "what": "one cell of amorphous Hf₀.₆Sm₀.₄O₁.₈", "formula": "Hf21Sm14O63", "method": "Quenched from the melt with the learned potential PET-MAD, which also gave the vibrations, and relaxed with its cell in r²SCAN (our DFT code). The gap with vibrations is from one snapshot, so its difference from the gap at rest is noisy. A gap is at Γ. It passes over one filled level for every 20 anions, and up to as many empty ones that are spread over fewer than ten atoms. The optical permittivity is from r²SCAN in VASP.", "check_against_measurements": {"summary": "Barriers for holes were compared with 18 photoemission values from three groups, mostly of simple oxides on GaN. A change of insulator within one group's values was 0.63 eV off, against 1.03 eV for predicting no change, but among the metal oxides alone it was hardly better than predicting no change. Barriers for electrons failed the same check (1.6 eV off, no better than no change), and oxynitrides, the interface's own dipole and the other properties are unchecked.", "properties": {"barrier for holes": {"bar": "missed, with an error in a change of 0.63 eV, where 0.5 was allowed and predicting no change gives 1.03", "least_change_taken_as_resolved": "0.65 eV"}}, "failed": {"barrier for electrons": "an error in a change of 1.63 eV, against a bar of 0.50 and 1.60 for predicting no change"}}, "caveats": ["The learned potential treated Sm as Y. DFT has Sm with its 4f shell in the core, so the edges leave out any 4f levels.", "The hybrid's gaps of these glasses can miss those of real films by about 2 eV either way. Silica's is 9.9 eV against a measured 8.9 (Afanas'ev and Stesmans, 2000), and MgO's barriers on GaN are 2.3 eV for holes and 0.1 for electrons, against a measured 1.2 and 2.8 (Supardan and colleagues, 2019)."], "caution": "Some of these results are doubtful; see the notes after them.", "quench_ps": 14.1, "partly_crystallised": false, "density_g_cm3": 8.4, "optical_permittivity_zz": 4.125, "gap_ev": {"r2scan": 4.579, "hse06": 5.614, "dielectric_dependent_pbe0": 6.292, "dielectric_dependent_pbe0_with_vibrations": 6.014}, "cations": {"Hf": {"anions_around": 6.143, "median_bond_angstrom": 2.097}, "Sm": {"anions_around": 6.929, "median_bond_angstrom": 2.381}}, "largest_force_left_ev_angstrom": 0.026, "structure_from_learned_potential": {"lattice_angstrom": [[10.989, 0.0, 0.0], [0.0, 10.989, 0.0], [0.0, 0.0, 10.989]], "sites_fractional": [["O", 0.1719, 0.8323, 0.6175], ["Sm", 0.5629, 0.9824, 0.6506], ["O", 0.2261, 0.5135, 0.9816], ["O", 0.5157, 0.1728, 0.6112], ["Hf", 0.8595, 0.516, 0.6889], ["Sm", 0.2119, 0.9439, 0.4488], ["O", 0.2183, 0.248, 0.3719], ["Sm", 0.7158, 0.6438, 0.1956], ["O", 0.2944, 0.0407, 0.1111], ["O", 0.7382, 0.1111, 0.0469], ["Hf", 0.4045, 0.1567, 0.1991], ["O", 0.3795, 0.8009, 0.8075], ["O", 0.6781, 0.4712, 0.7278], ["O", 0.496, 0.6627, 0.5711], ["O", 0.4987, 0.2758, 0.3084], ["Hf", 0.1564, 0.3812, 0.26], ["Hf", 0.6172, 0.458, 0.9444], ["Hf", 0.1054, 0.2295, 0.522], ["O", 0.2347, 0.3248, 0.632], ["Hf", 0.3428, 0.3617, 0.9765], ["O", 0.7169, 0.5989, 0.0003], ["O", 0.2629, 0.6183, 0.5141], ["Sm", 0.691, 0.2589, 0.6521], ["Hf", 0.6684, 0.3678, 0.2961], ["O", 0.5359, 0.6239, 0.846], ["O", 0.3952, 0.8955, 0.5398], ["O", 0.0294, 0.9746, 0.0977], ["O", 0.9174, 0.4054, 0.9513], ["O", 0.6835, 0.292, 0.8821], ["Sm", 0.2694, 0.1319, 0.7547], ["O", 0.3002, 0.5046, 0.2899], ["O", 0.0185, 0.6082, 0.5958], ["Hf", 0.022, 0.7625, 0.6982], ["O", 0.0482, 0.7358, 0.0859], ["O", 0.9978, 0.1183, 0.4287], ["O", 0.7274, 0.2913, 0.4543], ["O", 0.3166, 0.5739, 0.7344], ["O", 0.607, 0.8099, 0.2308], ["O", 0.0222, 0.2867, 0.1612], ["Sm", 0.7556, 0.7844, 0.5175], ["Hf", 0.6056, 0.1338, 0.9219], ["Hf", 0.3392, 0.7518, 0.6362], ["Hf", 0.0864, 0.8693, 0.9555], ["O", 0.7007, 0.0839, 0.7749], ["O", 0.7947, 0.5874, 0.5394], ["O", 0.9542, 0.1732, 0.9415], ["Sm", 0.395, 0.2424, 0.4806], ["O", 0.3115, 0.7599, 0.0441], ["Hf", 0.8449, 0.2715, 0.0693], ["Sm", 0.1285, 0.1445, 0.0594], ["O", 0.6208, 0.9181, 0.4613], ["O", 0.5389, 0.0286, 0.2028], ["O", 0.1105, 0.8289, 0.3137], ["O", 0.683, 0.3777, 0.1021], ["O", 0.0496, 0.1569, 0.6984], ["O", 0.8097, 0.4867, 0.2805], ["O", 0.2701, 0.2919, 0.1372], ["Sm", 0.9447, 0.5608, 0.3931], ["Hf", 0.3557, 0.6382, 0.914], ["O", 0.9536, 0.8858, 0.8366], ["O", 0.8582, 0.7321, 0.327], ["O", 0.6008, 0.9237, 0.9718], ["Hf", 0.4886, 0.9, 0.3453], ["O", 0.4668, 0.22, 0.0263], ["O", 0.071, 0.5423, 0.2343], ["O", 0.3672, 0.0451, 0.3536], ["O", 0.3789, 0.7498, 0.3325], ["Hf", 0.9555, 0.8494, 0.216], ["Sm", 0.8841, 0.0281, 0.713], ["O", 0.8095, 0.8147, 0.0842], ["O", 0.0752, 0.4093, 0.4639], ["O", 0.5763, 0.5383, 0.3101], ["O", 0.1312, 0.7192, 0.8502], ["O", 0.1962, 0.2642, 0.893], ["Sm", 0.3895, 0.9327, 0.9701], ["O", 0.4486, 0.0627, 0.8253], ["Hf", 0.1756, 0.4976, 0.6198], ["O", 0.0649, 0.4719, 0.7725], ["Sm", 0.2186, 0.6846, 0.2126], ["O", 0.4534, 0.5036, 0.0273], ["O", 0.7941, 0.2319, 0.2446], ["O", 0.8853, 0.3313, 0.6865], ["O", 0.4533, 0.3856, 0.8225], ["O", 0.8845, 0.6534, 0.8056], ["Hf", 0.0127, 0.2975, 0.8216], ["Hf", 0.5015, 0.5141, 0.6893], ["Sm", 0.7136, 0.7625, 0.8845], ["Hf", 0.8237, 0.1273, 0.3921], ["O", 0.2004, 0.9964, 0.8924], ["Hf", 0.6941, 0.9502, 0.1364], ["O", 0.6918, 0.8348, 0.7013], ["O", 0.9217, 0.8684, 0.5909], ["O", 0.7719, 0.0851, 0.5602], ["O", 0.8251, 0.9803, 0.2751], ["Hf", 0.4248, 0.5751, 0.404], ["O", 0.4561, 0.4311, 0.5293], ["Sm", 0.031, 0.5696, 0.9597], ["O", 0.2388, 0.1039, 0.5604]]}, "structure_after_r2scan": {"lattice_angstrom": [[10.595, -0.069, -0.069], [-0.069, 11.379, 0.13], [-0.069, 0.13, 11.252]], "sites_fractional": [["O", 0.1766, 0.8275, 0.641], ["Sm", 0.552, 0.9936, 0.6306], ["O", 0.2434, 0.5037, 0.9927], ["O", 0.4753, 0.1836, 0.6045], ["Hf", 0.8759, 0.5035, 0.6674], ["Sm", 0.1984, 0.9523, 0.4718], ["O", 0.1563, 0.2908, 0.3746], ["Sm", 0.7168, 0.6461, 0.1927], ["O", 0.3207, 0.0274, 0.1122], ["O", 0.7394, 0.1075, 0.0478], ["Hf", 0.4339, 0.1445, 0.1933], ["O", 0.3881, 0.7778, 0.8094], ["O", 0.6866, 0.458, 0.7302], ["O", 0.5117, 0.6539, 0.581], ["O", 0.504, 0.2794, 0.2938], ["Hf", 0.1652, 0.3802, 0.2253], ["Hf", 0.6735, 0.463, 0.9375], ["Hf", 0.0725, 0.2506, 0.5369], ["O", 0.2364, 0.3452, 0.6113], ["Hf", 0.3631, 0.3506, 0.9746], ["O", 0.774, 0.6052, 0.9975], ["O", 0.27, 0.6147, 0.5241], ["Sm", 0.6702, 0.2703, 0.6334], ["Hf", 0.6798, 0.3729, 0.2903], ["O", 0.5621, 0.6084, 0.8462], ["O", 0.3885, 0.8853, 0.5336], ["O", 0.0246, 0.9797, 0.1171], ["O", 0.8937, 0.4048, 0.9399], ["O", 0.6888, 0.2863, 0.9059], ["Sm", 0.3003, 0.1824, 0.7335], ["O", 0.3047, 0.4958, 0.3091], ["O", 0.0274, 0.6282, 0.6038], ["Hf", 0.0076, 0.7684, 0.7078], ["O", 0.0542, 0.7475, 0.1068], ["O", 0.9623, 0.1221, 0.4705], ["O", 0.7308, 0.2888, 0.4435], ["O", 0.3225, 0.571, 0.7455], ["O", 0.5974, 0.8175, 0.2105], ["O", 0.0266, 0.2955, 0.1332], ["Sm", 0.7393, 0.7546, 0.5445], ["Hf", 0.609, 0.1238, 0.9135], ["Hf", 0.3457, 0.7447, 0.6391], ["Hf", 0.0268, 0.8731, 0.9707], ["O", 0.6967, 0.1026, 0.7607], ["O", 0.7971, 0.5603, 0.5215], ["O", 0.9524, 0.1743, 0.9409], ["Sm", 0.371, 0.263, 0.4529], ["O", 0.3533, 0.7338, 0.0499], ["Hf", 0.8378, 0.265, 0.0628], ["Sm", 0.1394, 0.132, 0.0537], ["O", 0.6206, 0.8911, 0.4542], ["O", 0.5806, 0.0421, 0.2411], ["O", 0.1207, 0.8237, 0.3299], ["O", 0.6996, 0.3931, 0.1054], ["O", 0.0643, 0.1709, 0.7083], ["O", 0.824, 0.491, 0.2805], ["O", 0.2884, 0.2778, 0.1391], ["Sm", 0.9654, 0.5705, 0.3908], ["Hf", 0.3804, 0.6211, 0.9229], ["O", 0.908, 0.8907, 0.8295], ["O", 0.855, 0.7309, 0.3249], ["O", 0.5984, 0.9368, 0.9746], ["Hf", 0.4893, 0.8967, 0.3393], ["O", 0.4749, 0.2061, 0.0199], ["O", 0.0796, 0.5365, 0.2053], ["O", 0.3666, 0.0485, 0.3501], ["O", 0.3997, 0.7349, 0.3396], ["Hf", 0.9637, 0.8529, 0.2348], ["Sm", 0.8819, 0.041, 0.6847], ["O", 0.8271, 0.8313, 0.0771], ["O", 0.0224, 0.4261, 0.5341], ["O", 0.5806, 0.5351, 0.3102], ["O", 0.079, 0.7252, 0.8759], ["O", 0.2016, 0.2696, 0.8959], ["Sm", 0.3709, 0.9188, 0.9529], ["O", 0.4452, 0.0582, 0.818], ["Hf", 0.1725, 0.5062, 0.6362], ["O", 0.0561, 0.4745, 0.7809], ["Sm", 0.2362, 0.6853, 0.212], ["O", 0.4871, 0.4827, 0.0093], ["O", 0.7969, 0.2316, 0.2396], ["O", 0.8813, 0.3137, 0.6886], ["O", 0.4366, 0.36, 0.8033], ["O", 0.8437, 0.6633, 0.7449], ["Hf", 0.0093, 0.2974, 0.8283], ["Hf", 0.505, 0.5045, 0.6951], ["Sm", 0.7171, 0.7743, 0.8764], ["Hf", 0.7984, 0.1212, 0.3843], ["O", 0.1654, 0.9763, 0.9141], ["Hf", 0.7012, 0.9513, 0.1337], ["O", 0.6683, 0.849, 0.7017], ["O", 0.9185, 0.8717, 0.5865], ["O", 0.7243, 0.0827, 0.5432], ["O", 0.8324, 0.9788, 0.2792], ["Hf", 0.4361, 0.5712, 0.4141], ["O", 0.4831, 0.4275, 0.5346], ["Sm", 0.0219, 0.563, 0.9908], ["O", 0.2222, 0.1306, 0.5445]]}, "notes_on_the_results": {"known_limit": "Against 12 measured cases on GaN and SiC, ten of this method's conduction edges were within about 0.8 eV, as often high as low. MgO's was about 3 eV too low, and that of an oxide of Al and Ti 1.5 eV too high. So a change in the barrier for electrons between insulators was no better than predicting none. Where our DFT code holds a lanthanide's 4f shell in the core, it uses pslibrary's PAW files with an added f projector. That projector was set by agreement with VASP, so a repeat in VASP isn't wholly independent. "}, "run_times": ["r²SCAN and HSE06 on the channel's crystal in our DFT code (4 atoms): 11 s on 16 vCPUs (Intel Xeon).", "melt, quench and vibrations of the glass with PET-MAD, 6 runs (98 atoms): 1,818 to 1,900 s each on 4 vCPUs (AMD EPYC).", "r²SCAN relaxation of the glass in our DFT code, 6 runs (98 atoms): 141 to 737 s each on 16 vCPUs (AMD EPYC, Intel Xeon).", "levels of the glass in our DFT code, once with HSE06 and twice with dielectric-dependent PBE0, 6 runs (98 atoms): 332 to 904 s each on 16 vCPUs (AMD EPYC, Intel Xeon).", "melt and quench of the insulator on the channel with PET-MAD, 10 runs (275 atoms): 1,096 to 1,987 s each on 16 vCPUs (AMD EPYC).", "r²SCAN relaxation of the stack in our DFT code, 10 runs (365 atoms): 482 to 987 s each on 16 vCPUs (AMD EPYC, Intel Xeon)."]}